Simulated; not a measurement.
{"formula": "Ca2Ga3Sn", "space_group": "Cm", "property": "orbital make-up of the electronic states", "method": {"name": "r²SCAN, with Löwdin's projections of the states", "program": "our DFT code", "known_error": "In our tests on 61 crystals, our DFT code and VASP agreed within 0.05 eV on a centre and 1 point on a share nine times in ten, but another choice of orbitals often changes a share by 10 to 60% of itself, and typically moves a centre by 0.1 eV, or by 0.3 for an early metal's d and 0.7 for a metal's p."}, "notes": ["Our DFT code projects the states on free atoms' orbitals, made orthogonal by Löwdin's method, and our own script averages over energy, so counts and shares are approximate.", "A shell's centre is the mean energy of the middle 80% of its filled states, over all its element's atoms, and its marks are the means around their 10% and 90% points. Its count includes its share of the bonds, so a formally empty shell has one too.", "Energies are from the Fermi level, and states are counted down to −17 eV. A shell may have gaps between its marks, so its centre is a mean and needn't be a level. Weight in a distant band can pull a mark far out, and the centre too.", "Densities of states are of both spins, and are converged to about 5%, except beside narrow peaks and in dips. Those at the Fermi level are averaged over about 0.1 eV, so beside a steep edge they take in its tail.", "The rest of the states lies in shells that aren't named, such as most elements' outer s, or in no orbital, as between the atoms. Most metals' empty p shells aren't projected on, so their neighbours' counts and shares take in part of that weight.", "The empty d shell of Ca is projected on for the shares, and not for the counts.", "The d shell of Ca is wide enough to take in part of the neighbours' states, so its weight at the Fermi level can be too high.", "These states are calculated without spin–orbit coupling, which would split Sn 5p."], "structure": {"cell": {"a": 11.203, "b": 4.461, "c": 7.269, "beta": 130.9}, "sites": [["Ca", "2a", 0, 0, 0], ["Ca", "2a", 0.1193, 0, 0.621], ["Ga", "2a", 0.3877, 0, 0.2057], ["Ga", "2a", 0.4208, 0, 0.6039], ["Ga", "2a", 0.7227, 0, 0.0247], ["Sn", "2a", 0.7226, 0, 0.4172]], "relaxed_in": "r²SCAN", "starting_structure": "a calculated one from the Alexandria database"}, "values": {"filled_shells": {"Ga 4s": {"electrons_per_atom": 1.2, "centre_eV": -6.49, "lower_mark_eV": -9.5, "upper_mark_eV": -2.1}, "Ga 4p": {"electrons_per_atom": 2.5, "centre_eV": -3.04, "lower_mark_eV": -7.6, "upper_mark_eV": -0.7}, "Sn 5s": {"electrons_per_atom": 1.4, "centre_eV": -7.6, "lower_mark_eV": -9.8, "upper_mark_eV": -2.8}, "Sn 5p": {"electrons_per_atom": 3.1, "centre_eV": -2.9, "lower_mark_eV": -6.7, "upper_mark_eV": -0.8}}, "states_at_the_fermi_level_per_eV_per_atom": 0.36, "mean_states_per_eV_per_atom_in_ranges_from_the_fermi_level": {"−1.5 to 0 eV": 0.37, "−0.3 to 0 eV": 0.41, "0 to 0.3 eV": 0.35, "0 to 1.5 eV": 0.44}, "shares_at_the_fermi_level_percent": {"Ga 4p": 36, "Ca 3d": 32, "Sn 5p": 13, "Ga 4s": 10, "Sn 5s": 2, "the rest": 7}, "states_at_the_fermi_level_per_eV_per_atom_of_its_element": {"Ca 3d": 0.35, "Ga 4s": 0.072, "Ga 4p": 0.26, "Sn 5s": 0.049, "Sn 5p": 0.29}}, "ground_state": {"method": "r²SCAN", "program": "our DFT code", "energy_above_hull_meV_per_atom": 74, "magnetic_order": "none"}, "notes_on_the_results": {"notes": ["Within 1.5 eV of the Fermi level the density of states, per eV and atom and averaged over about 0.1 eV, is highest (0.54) at the upper end of that range. Within 1.5 eV of the Fermi level it is lowest (0.30) at −0.95 eV."]}, "run_times": {"this_property": ["Our DFT code, r²SCAN single point with density of states, 2 runs (6 atoms, 9×9×9 k-mesh, 17×17×17 k-mesh for the density of states): 86 s to 1.7 min each on 16 vCPUs (AMD EPYC).", "Of these, the runs added for the analysis of the shells (methods run: r²SCAN) used 23 vCPU-minutes.", "Of these, the runs added for the analysis of the Fermi level (methods run: r²SCAN) used 27 vCPU-minutes.", "A calculation may also rest on runs that weren't added for it."]}}